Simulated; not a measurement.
{"formula": "C16H15NO4", "space_group": "P-1", "property": "electric field gradients and quadrupole couplings", "method": {"name": "r²SCAN+rVV10", "program": "dft", "known_error": "In our tests on 74 crystals, 83 quadrupole couplings of various elements lay typically 10% from the measured ones, and within 25% four times in five, though small ones can be far off."}, "notes": ["The gradients are for atoms at rest. Vzz is the tensor's principal value of largest size. A coupling is the size of eQVzz/h, for the isotope's tabulated quadrupole moment Q (Stone, IAEA, INDC(NDS)-0833, 2021). A site's number counts its element's sites in the structure's order.", "Our tests had no ²H, and no ¹⁴N in a molecule. Where water or a CH₃, NH₃ or NH₄ group turns, a measured coupling is an average, and can be far smaller.", "The remaining notes are on the crystal's structure and ground state.", "In a crystal of molecules, the gap in r²SCAN+rVV10 was typically 35 to 45% narrower than by G₀W₀ in our tests."], "caution": "Some of these results are doubtful; see the notes after them.", "values": {"sites": {"C1": {"Vzz_1e21_V_per_m2": -2.88, "asymmetry": 0.5}, "C2": {"Vzz_1e21_V_per_m2": 3.17, "asymmetry": 0.03}, "C3": {"Vzz_1e21_V_per_m2": 2.28, "asymmetry": 0.25}, "C4": {"Vzz_1e21_V_per_m2": 2.78, "asymmetry": 0.04}, "C5": {"Vzz_1e21_V_per_m2": 2.6, "asymmetry": 0.22}, "C6": {"Vzz_1e21_V_per_m2": 2.01, "asymmetry": 0.8}, "C7": {"Vzz_1e21_V_per_m2": 3.41, "asymmetry": 0.18}, "C8": {"Vzz_1e21_V_per_m2": 3.19, "asymmetry": 0.27}, "C9": {"Vzz_1e21_V_per_m2": -2.85, "asymmetry": 0.1}, "C10": {"Vzz_1e21_V_per_m2": -2.51, "asymmetry": 0.5}, "C11": {"Vzz_1e21_V_per_m2": 2.57, "asymmetry": 0.38}, "C12": {"Vzz_1e21_V_per_m2": 3.77, "asymmetry": 0.84}, "C13": {"Vzz_1e21_V_per_m2": 4.39, "asymmetry": 0.07}, "C14": {"Vzz_1e21_V_per_m2": 1.48, "asymmetry": 0.58}, "C15": {"Vzz_1e21_V_per_m2": 0.68, "asymmetry": 0.75}, "C16": {"Vzz_1e21_V_per_m2": 3.51, "asymmetry": 0.23}, "H1": {"Vzz_1e21_V_per_m2": 2.85, "asymmetry": 0.06, "isotope": "2H", "quadrupole_coupling_size_MHz": 0.197, "highest_NQR_line_MHz": 0.151}, "H2": {"Vzz_1e21_V_per_m2": 2.81, "asymmetry": 0.06, "isotope": "2H", "quadrupole_coupling_size_MHz": 0.194, "highest_NQR_line_MHz": 0.149}, "H3": {"Vzz_1e21_V_per_m2": 2.9, "asymmetry": 0.06, "isotope": "2H", "quadrupole_coupling_size_MHz": 0.201, "highest_NQR_line_MHz": 0.153}, "H4": {"Vzz_1e21_V_per_m2": 2.95, "asymmetry": 0.08, "isotope": "2H", "quadrupole_coupling_size_MHz": 0.204, "highest_NQR_line_MHz": 0.157}, "H5": {"Vzz_1e21_V_per_m2": 2.62, "asymmetry": 0.07, "isotope": "2H", "quadrupole_coupling_size_MHz": 0.181, "highest_NQR_line_MHz": 0.139}, "H6": {"Vzz_1e21_V_per_m2": 2.81, "asymmetry": 0.03, "isotope": "2H", "quadrupole_coupling_size_MHz": 0.194, "highest_NQR_line_MHz": 0.147}, "H7": {"Vzz_1e21_V_per_m2": 2.84, "asymmetry": 0.06, "isotope": "2H", "quadrupole_coupling_size_MHz": 0.196, "highest_NQR_line_MHz": 0.15}, "H8": {"Vzz_1e21_V_per_m2": 2.91, "asymmetry": 0.06, "isotope": "2H", "quadrupole_coupling_size_MHz": 0.201, "highest_NQR_line_MHz": 0.154}, "H9": {"Vzz_1e21_V_per_m2": 2.93, "asymmetry": 0.07, "isotope": "2H", "quadrupole_coupling_size_MHz": 0.202, "highest_NQR_line_MHz": 0.156}, "H10": {"Vzz_1e21_V_per_m2": 2.67, "asymmetry": 0.07, "isotope": "2H", "quadrupole_coupling_size_MHz": 0.185, "highest_NQR_line_MHz": 0.142}, "H11": {"Vzz_1e21_V_per_m2": 2.02, "asymmetry": 0.28, "isotope": "2H", "quadrupole_coupling_size_MHz": 0.14, "highest_NQR_line_MHz": 0.115}, "H12": {"Vzz_1e21_V_per_m2": 2.61, "asymmetry": 0.06, "isotope": "2H", "quadrupole_coupling_size_MHz": 0.18, "highest_NQR_line_MHz": 0.138}, "H13": {"Vzz_1e21_V_per_m2": 2.75, "asymmetry": 0.03, "isotope": "2H", "quadrupole_coupling_size_MHz": 0.19, "highest_NQR_line_MHz": 0.144}, "H14": {"Vzz_1e21_V_per_m2": 2.18, "asymmetry": 0.18, "isotope": "2H", "quadrupole_coupling_size_MHz": 0.151, "highest_NQR_line_MHz": 0.12}, "H15": {"Vzz_1e21_V_per_m2": 2.89, "asymmetry": 0.04, "isotope": "2H", "quadrupole_coupling_size_MHz": 0.199, "highest_NQR_line_MHz": 0.151}, "O1": {"Vzz_1e21_V_per_m2": 17.1, "asymmetry": 0.71, "isotope": "17O", "quadrupole_coupling_size_MHz": 10.6, "highest_NQR_line_MHz": 2.95}, "O2": {"Vzz_1e21_V_per_m2": 13.4, "asymmetry": 0.35, "isotope": "17O", "quadrupole_coupling_size_MHz": 8.29, "highest_NQR_line_MHz": 2.43}, "O3": {"Vzz_1e21_V_per_m2": -12.6, "asymmetry": 0.45, "isotope": "17O", "quadrupole_coupling_size_MHz": 7.82, "highest_NQR_line_MHz": 2.26}, "O4": {"Vzz_1e21_V_per_m2": 12.6, "asymmetry": 0.14, "isotope": "17O", "quadrupole_coupling_size_MHz": 7.77, "highest_NQR_line_MHz": 2.32}, "N": {"Vzz_1e21_V_per_m2": -7.64, "asymmetry": 0.08, "Vzz_axis": "at 56° to its shortest bond (to C)", "isotope": "14N", "quadrupole_coupling_size_MHz": 3.78, "highest_NQR_line_MHz": 2.91}}}, "structure": {"cell": {"a": 4.923, "b": 7.044, "c": 19.186, "alpha": 97.25, "beta": 95.26, "gamma": 104.27}, "sites": [["C", "2i", 0.0035, 0.0402, 0.3611], ["C", "2i", 0.0261, 0.4387, 0.8859], ["C", "2i", 0.0639, 0.1571, 0.6287], ["C", "2i", 0.0608, 0.8284, 0.8644], ["C", "2i", 0.0613, 0.7062, 0.3362], ["C", "2i", 0.111, 0.2577, 0.0881], ["C", "2i", 0.1298, 0.453, 0.0774], ["C", "2i", 0.1984, 0.5243, 0.8389], ["C", "2i", 0.1987, 0.1037, 0.3138], ["C", "2i", 0.2195, 0.7197, 0.8277], ["C", "2i", 0.2516, 0.7668, 0.2899], ["C", "2i", 0.2748, 0.1404, 0.0492], ["C", "2i", 0.2909, 0.8723, 0.5557], ["C", "2i", 0.3219, 0.9649, 0.2776], ["C", "2i", 0.3849, 0.6923, 0.528], ["C", "2i", 0.4793, 0.9731, 0.7708], ["H", "2i", -0.0122, 0.7122, 0.1056], ["H", "2i", 0.0079, 0.5533, 0.3452], ["H", "2i", 0.0658, 0.9787, 0.8565], ["H", "2i", 0.2169, 0.2076, 0.5936], ["H", "2i", 0.1806, 0.9254, 0.5129], ["H", "2i", 0.212, 0.5787, 0.4958], ["H", "2i", 0.2659, 0.517, 0.0406], ["H", "2i", 0.3214, 0.4417, 0.8096], ["H", "2i", 0.3492, 0.6622, 0.2624], ["H", "2i", 0.4008, 0.0887, 0.7997], ["H", "2i", 0.4104, 0.3056, 0.2708], ["H", "2i", 0.471, 0.9936, 0.5813], ["H", "2i", 0.4706, 0.6302, 0.5716], ["H", "2i", 0.4664, 0.8565, 0.0203], ["H", "2i", 0.4486, 0.266, 0.5053], ["O", "2i", 0.1017, 0.8164, 0.6064], ["O", "2i", 0.2641, 0.2939, 0.3055], ["O", "2i", 0.2748, 0.9705, 0.0595], ["O", "2i", 0.4177, 0.2292, 0.0026], ["N", "2i", 0.4038, 0.7898, 0.78]], "relaxed_in": "r²SCAN+rVV10", "starting_structure": "a measured one from the Crystallography Open Database"}, "ground_state": {"method": "r²SCAN+rVV10", "program": "dft", "energy_above_hull_meV_per_atom": 194, "magnetic_order": "none"}, "notes_on_the_results": {"notes": ["By Löwdin's projections, N's p orbital along the axis of Vzz holds 1.54 electrons, and the two across it 1.20 each on average. These counts move charge from anions to cations, so they compare only between sites with like neighbours, and to about 0.03 electron. In our tests such counts followed large changes of a gradient, but not always those of about 10%.", "Where the asymmetry is near 1, Vzz's sign and axis say little.", "The remaining notes are on the crystal's structure and ground state.", "Its volume ends 8% smaller than in the measured structure from which it began. The calculation leaves out thermal and zero-point expansion."]}, "run_times": {"this_property": ["r²SCAN+rVV10 single point with electric field gradients (72 atoms, 70 k-points): 39 s on 16 vCPUs (Intel Xeon).", "r²SCAN+rVV10 single point (72 atoms, 70 k-points): 2.0 min on 16 vCPUs (Intel Xeon).", "Together these used 42 vCPU-minutes."]}}